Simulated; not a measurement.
{"formula": "BiSbCl", "space_group": "C2/m", "property": "refractive index and optical absorption", "method": {"name": "r²SCAN with spin–orbit coupling, by independent particles, with the shift that would give HSE06's gap without the coupling, and without excitons, local fields or phonons", "program": "dft", "known_error": "In our tests it missed 15 measured gaps of compounds of Tl, Pb or Bi by 0.4 eV on average, mostly too low, and eight refractive indices were 4% too high."}, "notes": ["Each transition is smeared by 0.1 eV, which limits how well an onset is placed.", "Local fields would lower the index and the absorption most for light polarised perpendicular to its layers. In our tests on four layered semiconductors, that index less the one within the layers was 0.2 to 0.6 too high, so a large birefringence may be half the real one, and a small one many times too small or of the wrong sign.", "The remaining notes are on the crystal's structure and ground state.", "The ground state's two gaps alone don't show whether spin–orbit coupling has inverted the bands.", "Without spin–orbit coupling, the gap in r²SCAN+rVV10 of a compound of Pb, Bi or Po can be far wider than the real one, as it is in PbTe and Bi₂Te₃.", "With spin–orbit coupling a gap in r²SCAN+rVV10 is usually too narrow, unless the bands are inverted, so it needn't be nearer the real one than the gap without."], "values": {"refractive_index_at_long_wavelengths": 4.01, "electronic_permittivity": 16.0, "refractive_index_at_589_nm": 4.01, "refractive_index_at_589_nm_by_polarisation": {"nearly perpendicular to the bc plane": 3.71, "at 5° from c": 4.02, "along b": 4.28}, "birefringence_at_long_wavelengths": 0.958, "birefringence_at_589_nm": 0.573, "abbe_number": null, "onset_of_direct_absorption_at_1_per_μm_eV": 0.66, "onset_above_band_gap_eV": 0.08, "onset_of_direct_absorption_at_10_per_μm_eV": 1.26, "direct_absorption_at_589_nm_per_μm": 32, "efficiency_of_an_ideal_solar_cell_0.5_μm_thick_by_direct_absorption_percent": 17.3}, "structure": {"cell": {"a": 11.199, "b": 4.383, "c": 8.656, "beta": 122.41}, "sites": [["Bi", "4i", 0.2086, 0, 0.2168], ["Sb", "4i", 0.1319, 0, 0.5197], ["Cl", "4i", 0.4081, 0, 0.1199]], "relaxed_in": "r²SCAN+rVV10", "starting_structure": "a calculated one from the Alexandria database"}, "ground_state": {"method": "r²SCAN+rVV10", "program": "dft", "energy_above_hull_meV_per_atom": 27, "magnetic_order": "none"}, "notes_on_the_results": {"notes": ["Every transition is moved up by 0.21 eV, which without the coupling would make the least direct gap 1.07 eV, as in HSE06. The coupling narrows r²SCAN's least direct gap by 0.41 eV, to 0.45 eV, which the shift makes 0.66 eV. It narrows r²SCAN's band gap by 0.22 eV, and the same change turns the 0.80 eV in HSE06 into 0.58 eV.", "Some polarisation reaches 1 per μm at 0.66 eV, and at 0.85 eV all of them do, a spread of 0.19 eV. The first polarisation lies along b and the last nearly perpendicular to the bc plane, 90° apart.", "Up to 8 eV, the mean ε₂, smoothed by 0.1 eV, has peaks of 13 at 1.5 eV, 15 at 2.3 eV and 13 at 4.7 eV.", "Light of 589 nm lies above the direct gap, so the index there is the real part of a complex one, which we haven't tested and which can change fast with the wavelength. The mean index doesn't rise from 656 nm to 486, where it is 3.94 and 3.32, so it has no Abbe number.", "Sunlight (AM1.5G) offers 63.0 mA/cm² above the band gap of 0.58 eV, of which a film 500 nm thick on a mirror, with no reflection at its front, absorbs 59.6 by direct transitions. With only the radiative loss of a perfect absorber with that gap, a film's efficiency would be 17.3%.", "Without the coupling, by the same functional and shift, absorption would reach 1 per μm at 1.08 eV, which is 0.28 eV above its band gap of 0.80 eV; the spread between polarisations would be 0.30 eV; at 589 nm the absorption would be 28 per μm and the index 3.71; a film's efficiency would be 21.0%."]}, "run_times": {"this_property": ["r²SCAN single point, 2 runs (6 atoms): 6 s (60 k-points) and 13 s (240 k-points) on 4 vCPUs (Intel Xeon).", "r²SCAN single point with band energies (6 atoms, 160 k-points, bands at 224 k-points): 5 s on 16 vCPUs (AMD EPYC).", "r²SCAN single point with band energies, 3 runs (6 atoms, 160 k-points): from 9 s (bands at 22 k-points) to 13 s (bands at 51 k-points) on 4 vCPUs (Intel Xeon), summing to 32 s.", "HSE06 single point with band energies (6 atoms, 100 k-points, bands at 8 k-points): 19 s on 16 vCPUs (Intel Xeon).", "r²SCAN+SOC single point with band energies (6 atoms, 100 k-points, with a search for the band edges over many further k-points): 5 s on 16 vCPUs (AMD EPYC).", "r²SCAN+SOC ground state and band symmetries (6 atoms, 6×6×6 k-mesh): 62 s on 16 vCPUs (Intel Xeon).", "r²SCAN+SOC single point with independent-particle optics (6 atoms, 375 k-points, 3,000-point k-mesh for the optics, 140 bands): 6.8 min on 16 vCPUs (Intel Xeon).", "r²SCAN single point with independent-particle optics (6 atoms, 375 k-points, 3,000-point k-mesh for the optics, 70 bands): 55 s on 16 vCPUs (Intel Xeon).", "r²SCAN single point with independent-particle optics (6 atoms, 192 k-points, 96-point k-mesh for the optics, 70 bands, k·p interpolation between the k-points): 59 s on 4 vCPUs (Intel Xeon).", "Together these used 2.6 vCPU-hours."]}}